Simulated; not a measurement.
{"formula": "Cd3BeTe4", "space_group": "P-43m", "property": "point defect", "of": {"defect": "Cd on Te's site"}, "method": {"name": "HSE06 supercell at one k-point, with the atoms held where r²SCAN+rVV10 left them after a search in PBEsol, and corrected for its size", "program": "VASP 6.6.1, with our DFT code for the band gap and the permittivities, and pydefect 0.10.1 for the correction"}, "notes": ["Charges from +2 to −4 were calculated, in a supercell of 48 atoms whose images lie 10.9 Å apart. There, at one mean-value k-point, away from Γ, VASP relaxed 22 defect structures with PBEsol, and then, with r²SCAN+rVV10, the best at each charge that the defect held. A relaxation stops, often at its first step in the second functional, once it is predicted to gain under 4 meV more in the first or 8 meV in the second, and that gain is counted. One that runs out of steps may have up to 50 meV left. The size correction (after Kumagai and Oba) uses a static permittivity of 10.2.", "Only the nearest neighbours are listed, so longer bonds may be left out.", "The remaining notes are on the crystal's structure and ground state.", "The gap in r²SCAN+rVV10 is typically 20 to 30% too narrow, by our tests.", "With spin–orbit coupling a gap in r²SCAN+rVV10 is usually too narrow, so it needn't be nearer the real one than the gap without."], "caution": "Some of these results are doubtful; see the notes after them.", "structure": {"cell": {"a": 6.294}, "sites": [["Cd", "3c", 0, 0.5, 0.5], ["Be", "1a", 0, 0, 0], ["Te", "4e", 0.2278, 0.2278, 0.2278]], "relaxed_in": "r²SCAN+rVV10", "starting_structure": "a calculated one, made by putting other elements into a structure from the Materials Project or the Crystallography Open Database and relaxing it with the learned potential PET-OMat"}, "values": {"host_band_gap_eV": 2.1, "stable_charges": [2, 1, 0, -1], "transition_levels": [{"charges": "+2/+1", "above_valence_band_eV": 1.0, "below_conduction_band_eV": 1.1}, {"charges": "+1/0", "above_valence_band_eV": 1.0, "below_conduction_band_eV": 1.09}, {"charges": "0/-1", "above_valence_band_eV": 1.77, "below_conduction_band_eV": 0.33}]}, "ground_state": {"method": "r²SCAN+rVV10", "program": "our DFT code", "energy_above_hull_meV_per_atom": 30, "magnetic_order": "none"}, "notes_on_the_results": {"notes": ["VASP then ran HSE06 on five of the defect's structures and on the perfect cell, with the atoms held. Those are the states that were stable in r²SCAN or might become so, and the hybrid hasn't tested any other charge. The valence-band top is the perfect cell's highest level, moved by r²SCAN's step from its k-point to the true top, and the gap of 2.1 eV is HSE06's by our DFT code. These values leave out spin–orbit coupling, which narrows the ground state's gap by 0.26 eV.", "As the Fermi level rises through the gap, the defect's charge goes from +2 to +1, then 0, then −1. (+2/+1) lies 1.00 eV above the valence-band top and 1.10 eV below the conduction-band bottom. (+1/0) lies 1.00 eV above the valence-band top and 1.09 eV below the conduction-band bottom. (0/−1) lies 1.77 eV above the valence-band top and 0.33 eV below the conduction-band bottom.", "Counting from the valence-band top, the study from r²SCAN+rVV10's energies, in the same gap, has (+2/+1) at 0.78 eV; (+1/0) at 0.83 eV; (0/−1) at 1.64 eV; (−1/−2) at 1.97 eV.", "At a charge of −1, with one unpaired electron and 56% of the atoms' spin on two Cd and one Be, it has 1 Be at 2.36 Å and 3 Cd at 2.76 to 2.90 Å, where Te had 1 Be at 2.48 Å and 3 Cd at 2.82 Å, and lies 0.6 Å off the site, and 2 Cd atoms have moved 0.8 Å off their sites. At a charge of 0, it has 1 Be at 2.40 Å and 3 Cd at 2.90 to 3.09 Å, where Te had 1 Be at 2.48 Å and 3 Cd at 2.82 Å, and lies 0.6 Å off the site, and 2 Cd atoms have moved 0.8 Å off their sites. At a charge of +1, with one unpaired electron and 45% of the atoms' spin on one Be and one Cd, it has 1 Be at 2.53 Å and 3 Cd at 2.90 to 3.33 Å, where Te had 1 Be at 2.48 Å and 3 Cd at 2.82 Å, and lies 0.4 Å off the site. At a charge of +2, it has 1 Be at 2.76 Å and 3 Cd at 3.24 to 3.29 Å, where Te had 1 Be at 2.48 Å and 3 Cd at 2.82 Å, and lies 0.3 Å off the site.", "The charge +1 is stable by only 0.01 eV, which is within this method's error, so it may not be stable at all."], "on_the_method": {"known_error": "This sort of defect wasn't checked systematically, but donors' levels deeper than 0.1 eV were 0.3 eV from measured ones on average, and anion vacancies' 0.5 eV."}}, "run_times": {"this_property": ["Our DFT code, r²SCAN single point, 2 runs (8 atoms): 6 s (54 k-points) and 12 s (256 k-points) on 4 vCPUs (AMD EPYC).", "Our DFT code, r²SCAN single point with band energies, 2 runs (8 atoms, 54 k-points): 6 s (bands at 8 k-points) and 7 s (bands at 19 k-points) on 4 vCPUs (AMD EPYC).", "Our DFT code, HSE06 single point with band energies (8 atoms, 54 k-points, bands at 2 k-points): 37 s on 16 vCPUs (AMD EPYC).", "Our DFT code, r²SCAN single point with band energies (8 atoms, 5×5×5 k-mesh, bands at 4 k-points): 9 s on 4 vCPUs (AMD EPYC).", "Our DFT code, r²SCAN DFPT Γ-point phonons, permittivity and Born charges with their ground state (8 atoms, 54 k-points, 6×6×6 k-mesh for the density and further k-points of its own for the field's response): 1.8 min on 4 vCPUs (AMD EPYC).", "pydefect, finite-size charge corrections, 34 runs: 2 to 4 s each on 4 vCPUs (AMD EPYC), summing to 83 s.", "Its runs, timed or not, include those on the perfect crystal, and the semilocal search for the defect's structures."]}}